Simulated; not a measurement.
{"formula": "EuCm3V4O16", "space_group": "C222", "property": "relaxed structure and formation energy", "method": {"name": "r²SCAN", "program": "dft", "known_error": "On compounds of Pa to Cm in our tests, with or without rVV10, it missed over 50 measured formation enthalpies by 0.07 to 0.08 eV per atom and 147 volumes by 2.2% on average."}, "notes": ["DFT took every step of the relaxation. No distortion of lower symmetry was looked for, except any that an order of spins or orbitals brings, so the crystal may be unstable against one.", "The values with spin–orbit coupling rest on a further run, with no atom moved and the spins started along c. All the others leave it out. With Pa to Cm we haven't tested the coupling's effect on the formation energy against measurement, and it can differ much between functionals and between programs.", "The hull is built from a list of measured and predicted phases of these elements, in the same method. Most of those were relaxed by a learned potential and then loosely by DFT, which in a few left the potential's cell as it was.", "In our tests the cohesive energies of 22 transition metals missed by 0.4 eV per atom on average, and a compound carries its elements' errors in proportion.", "In our tests the cohesive energies of Th to Cm missed by up to 1 eV per atom.", "The density takes Cm's mass number as 247.", "A label such as Cm1 counts that element's sites, in the structure's order.", "Nearly all the compounds of Cm from which the hull is built are copies of like elements' compounds, so a missing competing phase is likelier than usual.", "r²SCAN puts Eu's filled 4f levels too high, which narrows the gap of a compound of divalent Eu or closes it, and its volume can be 5% too small. It also binds trivalent Eu too weakly, by about 0.6 eV for each Eu atom beyond its usual error, in our test against measurement.", "Curium has no stable isotope, so this crystal is radioactive.", "Its two gaps alone don't show whether spin–orbit coupling has inverted the bands.", "Beside the open 4f shell of trivalent Ce, Eu or Yb, the gap in r²SCAN usually opens at the 4f levels, and was 4 to 8 times too narrow in our tests on five oxides.", "With spin–orbit coupling a gap in r²SCAN is usually too narrow, unless the bands are inverted, so it needn't be nearer the real one than the gap without.", "r²SCAN can choose the wrong magnetic order, or give one to a crystal that really has none."], "caution": "Some of these results are doubtful; see the notes after them.", "structure": {"cell": {"a": 6.401, "b": 10.299, "c": 10.314}, "sites": [["Eu", "2a", 0, 0, 0], ["Cm", "2c", 0.5, 0, 0.5], ["Cm", "4k", 0.25, 0.25, 0.2489], ["V", "2b", 0, 0.5, 0], ["V", "2d", 0, 0, 0.5], ["V", "4k", 0.25, 0.25, 0.7513], ["O", "8l", 0.0809, 0.3408, 0.6603], ["O", "8l", 0.0803, 0.1591, 0.8416], ["O", "8l", 0.1704, 0.4092, 0.0898], ["O", "8l", 0.1694, 0.0908, 0.4094]], "relaxed_in": "r²SCAN", "before_relaxation": {"source": "a guess, made by putting other elements into another crystal's structure, with its cell estimated from like compounds, by learned potentials and a fit to DFT's volumes", "space_group": "C222", "cell": {"a": 6.395, "b": 10.28, "c": 10.283}, "sites": [["Eu", "2a", 0, 0, 0], ["Cm", "2c", 0.5, 0, 0.5], ["Cm", "4k", 0.25, 0.25, 0.2501], ["V", "2b", 0, 0.5, 0], ["V", "2d", 0, 0, 0.5], ["V", "4k", 0.25, 0.25, 0.7481], ["O", "8l", 0.0766, 0.3416, 0.6574], ["O", "8l", 0.0777, 0.1592, 0.8396], ["O", "8l", 0.1708, 0.4078, 0.0918], ["O", "8l", 0.1722, 0.0913, 0.4086]]}}, "values": {"formation_energy_eV_per_atom": -3.124, "energy_above_hull_meV_per_atom": 0, "cohesive_energy_eV_per_atom": 6.36, "band_gap_eV": 0.21, "density_g_per_cm3": 6.61, "volume_Å3_per_atom": 14.17, "magnetic_order": "ferrimagnetic", "kind_of_order_is_decided_in_this_method": false, "net_moment_μB_per_formula_unit": 13.0, "formation_energy_with_spin_orbit_eV_per_atom": -3.118, "band_gap_with_spin_orbit_eV": 0.06, "dimensions_of_bonding": 3, "is_polar": false, "nearest_neighbours_Å": {"V–O": 1.71, "Eu–O": 2.37, "Cm–O": 2.38}, "neighbours": {"Eu": "8 O (4 at 2.37 and 4 at 2.49 Å) [distorted EuO₈ triangular dodecahedron]", "Cm1 and Cm2": "8 O at 2.38 to 2.50 Å [distorted CmO₈ triangular dodecahedron]", "V1, V2 and V3": "4 O at 1.71 Å [VO₄ tetrahedron, angles 101 to 114°]", "O1 and O4": "1 V at 1.71 Å and 2 Cm at 2.39 to 2.50 Å", "O2 and O3": "1 V at 1.71 Å, 1 Eu at 2.37 to 2.49 Å and 1 Cm at 2.38 to 2.49 Å"}, "shortest_distances_of_other_pairs_Å": {"Eu–V": 3.2, "Cm–V": 3.2, "V–V": 3.97, "Eu–Cm": 3.97, "Cm–Cm": 3.99}, "lowest_mixture_of_other_formulas": [{"formula": "CmVO4", "space_group": "I4_1/amd", "share_of_atoms": 0.667, "formation_energy_eV_per_atom": -3.172, "structure_is_by_analogy": true}, {"formula": "Eu3CmV4O16", "space_group": "C222", "share_of_atoms": 0.333, "formation_energy_eV_per_atom": -3.028, "structure_is_by_analogy": true}], "energy_above_that_mixture_meV_per_atom": 0}, "notes_on_the_results": {"notes": ["Through its 8 O, Eu shares edges with 4 Cm and 2 V, and corners with 4 V. Through its 8 O, Cm1 shares edges with 4 Cm and 2 V, and corners with 4 V. Through its 8 O, Cm2 shares edges with 2 Eu, 2 Cm and 2 V, and corners with 4 V. Through its 4 O, V1 shares edges with 2 Eu, and corners with 4 Cm. Through its 4 O, V2 shares edges with 2 Cm, and corners with 4 Cm. Through its 4 O, V3 shares edges with 2 Cm, and corners with 2 Eu and 2 Cm.", "The formation energy is relative to distorted bcc Eu (antiferromagnetic in r²SCAN), antiferromagnetic distorted double hcp Cm, bcc V and O₂ molecules.", "Another structure of this formula, one built by analogy with a form of SrCe₃V₄O₁₆, in space group P-4m2, lies 4 meV per atom above the crystal, which counts as a tie, and has nearly the same volume.", "The relaxed crystal is itself among the listed phases, one built by analogy with a form of Gd₃YV₄O₁₆.", "Its Eu has a moment of about 6 μB, which marks it as trivalent, or nearly so. The real trivalent ion has no moment in its ground state, since its orbital moment, which is left out here, cancels its spin. r²SCAN also puts its one empty majority-spin 4f level at or just above the Fermi level, which closes any real gap or makes it far too narrow.", "The magnetic order is undecided, since the lowest states are too close to rank with confidence.", "The gap depends on the order: in r²SCAN and on the same k-points, another state, with opposed spins and no net moment, has a gap that is 0.06 eV narrower.", "Whether the band gap is direct is left open, since the calculated cell is nearly 2 copies of a smaller one, whose bands it folds together."]}, "run_times": {"relaxation_and_ground_state": ["r²SCAN single point, 5 runs (24 atoms, spin-polarised): from 2.7 min (32 k-points) to 3.4 min (48 k-points, light settings) on 4 vCPUs (Intel Xeon), summing to 15 min.", "r²SCAN single point, 16 runs (spin-polarised): from 71 s (24 atoms, 48 k-points, light settings) to 18 min (48 atoms, 24 k-points, light settings) on 16 vCPUs (Intel Xeon), summing to 72 min.", "r²SCAN single point (48 atoms, 54 k-points, spin-polarised, light settings): 32 min on 32 vCPUs (Intel Xeon).", "r²SCAN relaxation (24 atoms, 108 k-points, spin-polarised, 8 steps): 6.8 min on 16 vCPUs (Intel Xeon).", "r²SCAN single point with band energies, 3 runs (24 atoms, spin-polarised): from 71 s (32 k-points, bands at 12 k-points) to 5.5 min (120 k-points, bands at 90 k-points) on 16 vCPUs (Intel Xeon), summing to 9.1 min.", "r²SCAN+SOC single point with band energies, 2 runs (24 atoms, 32 k-points): 9.8 min (bands at 12 k-points) and 54 min (with a search for the band edges over many further k-points) on 16 vCPUs (Intel Xeon).", "Together these used 58 vCPU-hours."]}}